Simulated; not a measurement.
{"formula": "BaSr4Au2O8", "space_group": "I4/mmm", "property": "point defect", "of": {"defect": "interstitial O"}, "method": {"name": "r²SCAN supercell at one k-point, searched from several starting structures in PBEsol, corrected for its size, and set against HSE06's band edges", "program": "VASP 6.6.1, with our DFT code for the band edges and the permittivity, and pydefect 0.10.1 for the correction"}, "notes": ["Charges from +2 to −2 were calculated, in a supercell of 60 atoms whose images lie 10.7 Å apart. There, at one mean-value k-point, away from Γ, VASP relaxed 13 defect structures with PBEsol, and then, with r²SCAN, the best at each charge that the defect held. A relaxation stops, often at its first step in the second functional, once it is predicted to gain under 4 meV more in the first or 8 meV in the second, and that gain is counted. One that runs out of steps may have up to 50 meV left. The size correction (after Kumagai and Oba) uses a static permittivity of 12.4 to 13.4 by axis.", "The remaining notes are on the crystal's structure and ground state.", "In our tests on compounds of Rh, Ir, Pd, Pt or Au with oxygen or a halogen, the gap in r²SCAN was typically 30 to 50% narrower than HSE06's, which may itself be too wide."], "caution": "Some of these results are doubtful; see the notes after them.", "values": {"host_band_gap_eV": 3.02, "stable_charges": null, "transition_levels": [{"charges": "0/-1", "above_valence_band_eV": 0.44, "below_conduction_band_eV": 2.58}, {"charges": "-1/-2", "above_valence_band_eV": 1.71, "below_conduction_band_eV": 1.31}], "formation_energy_with_fermi_level_at_valence_band_top_eV": {"0": 2.29, "-1": 2.73, "-2": 4.44}, "formation_energy_with_fermi_level_in_mid_gap_eV": 1.22, "growth_for_these_energies": {"favours_the_defect": "most", "chemical_potentials_from_elements_at_0_K_eV": {"O": -1.1}, "in_equilibrium_with": ["O₂ gas at 1000 K and 1 bar"]}, "unpaired_electrons": {"0": 0, "-1": 1, "-2": 0}, "capture_of_a_carrier": {"charge_before": -2, "captures": "hole", "zero_phonon_line_eV": 1.71, "relaxation_energy_eV": null, "mean_phonon_energy_meV": null, "huang_rhys_factor": null, "classical_barrier_to_nonradiative_capture_eV": null, "emission_peak_if_radiative_eV": null, "emission_width_at_300_K_eV": null}}, "structure": {"cell": {"a": 8.434, "c": 6.584}, "sites": [["Ba", "2a", 0, 0, 0], ["Sr", "8h", 0.2784, 0.2784, 0], ["Au", "4d", 0, 0.5, 0.25], ["O", "16n", 0, 0.2603, 0.2432]], "relaxed_in": "r²SCAN", "starting_structure": "a calculated one, made by putting other elements into a structure from the Materials Project or the Crystallography Open Database and relaxing it with the learned potential PET-OMat"}, "ground_state": {"method": "r²SCAN", "program": "our DFT code", "energy_above_hull_meV_per_atom": 0, "magnetic_order": "none"}, "notes_on_the_results": {"notes": ["Aligned by the mean electrostatic potential, HSE06's valence-band top lies 0.87 eV below r²SCAN's, and its conduction-band bottom 0.40 eV above r²SCAN's, whose gap is 1.74 eV with the supercell's settings. These values leave out spin–orbit coupling, which narrows the ground state's gap by 0.04 eV. Unless it is said below, a deep level stays put while those edges move, so its depth changes by that edge's shift.", "It isn't known whether the defect can turn positive.", "At a charge of −2, it has 4 Sr at 2.38 Å and 4 O at 2.89 Å. At a charge of −1, with one unpaired electron and 73% of the atoms' spin on one O, it has 4 Sr at 2.50 Å and 8 O at 2.87 Å. At a charge of 0, it has 1 O at 1.47 Å.", "At a charge of +2 it or the atoms near it can rearrange, but the best such structure that was found seems to miss being stable by 0.77 eV (which isn't settled) where it comes nearest: it has 1 O at 1.44 Å.", "From its element at 0 K, whatever else that would form, it costs 1.10 eV less.", "At a charge of −2 the defect can capture a hole from the valence-band top, which frees 1.71 eV. The energy that the atoms then give to phonons is uncertain, since before they move the captured carrier may lie partly in a band, so it isn't given, and nor is what follows from it. Any error in HSE06's gap passes into these energies. The hole is taken from its band's edge, though by this method it first traps itself in this crystal, by perhaps 0.27 eV, which would lower the zero-phonon line by as much.", "This method gives each carrier all of its band edge's move from r²SCAN to HSE06, or none of it, though a carrier may really take a part. Carriers that several atoms near the defect share are given none, which may leave the calculated state too low at a charge of −1. Carriers in a wide orbital are given all of it, which raises the calculated state by 1.7 eV at a charge of +2 and 0.9 eV at +1, and may be too much. So the energy at a charge of +2 or +1 turns on that, and isn't settled. That leaves the list of stable charges unsettled.", "These numbers aren't settled, and are only for information. The charges that came out stable are 0, −1 and −2. With the Fermi level at the valence-band top, the formation energy came out at 3.06 eV at a charge of +2 and 2.52 eV at +1.", "O₂ is taken as no richer than at 1000 K and 1 bar, and all else is at 0 K. With the Fermi level less than 0.80 eV below the conduction-band bottom its energy is below zero, so it would form until it had pushed the Fermi level back.", "The level (0/−1) lies inside r²SCAN's own valence band, and would leave the gap if it moved with that edge to HSE06's. Each charge's spin was chosen at a k-point that splits degenerate levels, and in PBEsol unless another came close there, so a higher one may be the true one. Only its likeliest places were calculated, so a lower one may have been missed. Only the nearest neighbours are listed, so longer bonds may be left out. HSE06 often makes so wide a gap too narrow, by a few tenths of an eV or, in the widest, by over 2 eV, so levels may lie further from one edge or both than is given, and one just inside the true gap may be missed. The edges' error also passes into the formation energies of charged states, and of those with a shallow or localised carrier."], "on_the_method": {"known_error": "This sort of defect wasn't checked systematically, but donors' levels deeper than 0.1 eV were 0.4 eV from measured ones on average, and anion vacancies' 0.6 eV; formation energies were 0.5 eV off for Schottky and Frenkel pairs, nearly all in halides, and a like calculation of neutral oxygen vacancies was 0.8 eV off."}}, "run_times": {"this_property": ["Our DFT code, r²SCAN single point (15 atoms, 45 k-points): 9 s on 4 vCPUs (Intel Xeon).", "Our DFT code, HSE06 single point with band energies (15 atoms, 45 k-points, bands at 1 k-point): 44 s on 16 vCPUs (AMD EPYC).", "Our DFT code, r²SCAN single point with band energies (15 atoms, 5×5×5 k-mesh, bands at 4 k-points): 12 s on 4 vCPUs (Intel Xeon).", "Our DFT code, r²SCAN DFPT Γ-point phonons, permittivity and Born charges with their ground state (15 atoms, 4×4×4 k-mesh, further k-points of its own for the field's response): 43 s on 16 vCPUs (AMD EPYC).", "pydefect, finite-size charge corrections, 15 runs: 2 to 3 s each on 4 vCPUs, summing to 37 s.", "Its runs, timed or not, include those on the perfect crystal, and any on an element, but not those behind its hull of competing phases."]}}